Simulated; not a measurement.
{"title": "Selective deposition: binding and first reactions of SiMe₃(NMe₂) [(dimethylamino)trimethylsilane] on bare Mo(110)", "notation": "A star marks what is bound to the surface. Me is methyl and NMe₂ is dimethylamido.", "series": [{"series": "Selective deposition: SiMe₃(NMe₂) [(dimethylamino)trimethylsilane] on each surface", "what_changes": "the surface"}, {"series": "Selective deposition: each inhibitor on bare Mo(110)", "what_changes": "the inhibitor"}], "method": {"slab": "The slab was cut from the bulk crystal, with 4 atomic layers. The lowest 2 are held at the bulk's places. For this record DFT relaxed all but the 32 held atoms of the slab's 64 (Mo₆₄), in a periodic cell of 10.89 by 10.89 Å at 109° (1.12 nm²) that is 27.5 Å high.", "dft": "Plane-wave PAW DFT, with a cutoff of 510 eV (around which the plane waves fade out), a 3×3 mesh of k-points centred on Γ, Gaussian smearing of 0.2 eV and a dipole correction. Each gas is one molecule in a box, at the same cutoff. Structures were converged on r²SCAN+rVV10's own forces, to 0.03 eV/Å unless a doubt says otherwise, by our optimiser, in which a learned potential only chooses the next point. Each energy is then a single point with a search for lower electronic states, magnetic ones included. The values in optB88-vdW, rev-vdW-DF2 and RPBE are such single points on r²SCAN+rVV10's structures, and not those methods' own minima or saddles. RPBE has no dispersion term, so can put a state that dispersion binds, as it does a large adsorbed molecule, far too high.", "search_for_poses": "Poses of the whole molecule were proposed by the learned potential PET-MAD-S 1.6.0 and another learned potential, from 240 starts and by brief heating. DFT relaxed 6 of the lowest. The bound state is the lowest that stayed whole, of those and of the reactions' own starts, and a lower one may exist.", "search_for_reactions": "The sorts of reaction were chosen by rule, from the molecule's groups and the face's sites. Each was searched with the potential PET-MAD (PET-MAD-S 1.6, learned from r²SCAN without spin), with D3(BJ) added, from many docked starts at a few sites of each kind and from the lowest poses, by climbing from half-made bonds and by driving them. DFT followed the likeliest paths of the likeliest sorts, going by their tops and by how firmly their products are held. A product is its own path's, where one was joined, and a lower one may lie at another site. A saddle has a negative curvature in DFT, and was followed down on both sides. No barrier was searched for between the gas, the bound state and a path's own start. A lower path, or another reaction altogether, may exist.", "warnings": "The optimiser's points go through the program's interface for dynamics, which can warn of a trajectory's energy whenever the search jumps to an unrelated structure. A real change of electronic state at a given structure shows against its single point, and is then listed as a doubt.", "states": "All of these are r²SCAN+rVV10's, unless a key names another method. An atom's number is its place in the cell, and a bonded neighbour is any atom within about 1.3 times the sum of the covalent radii, which at a saddle can be a mere contact. Energies count from the surface before the step, with any arriving gas far away. An imaginary wavenumber is from DFT's curvature along a direction that the optimiser's model gave, so its size is a lower limit. Where a molecule has no bound empty level, its LUMO is a state of its box. A d band's centre is taken from 10 eV below the Fermi level to 5 eV above. The dipole is the whole cell's, and is positive where its positive end is on top. Lists of vibrations hold the other atoms still, and so can give a smaller imaginary one. Positions are those of the molecule and the atoms that hold it, with the vacuum along +z."}, "known_errors": ["This method's transition states missed our check against measurements: r²SCAN+rVV10 put 18 of 19, mostly of small molecules on silicon and metals, lower against the gas than experiments do, and was off by 0.38 eV on average (76% of their mean size, or 3.7 decades in a rate at 250 °C), and rev-vdW-DF2 by 0.30 eV (59%). A second check judged r²SCAN+rVV10's mean errors by pass marks that we fixed beforehand. Its measurements are mostly of small molecules, and its desorptions mostly of weakly bound ones, near 200 K. The 55 free-energy barriers to desorption from metals were 22% off, mostly too high, which passes, but is no better than guessing one value for all (rev-vdW-DF2 was 30% off, mostly too low, and misses). Without Au and Ag r²SCAN+rVV10's error is 32%, which would miss. The 31 on bare oxides and graphite were 18% off, which passes (rev-vdW-DF2 was 29% off, and misses). The 20 prefactors of desorption were 1.5 decades off, mostly too high, which only just passes, but is no better than guessing one value for all. The 16 free-energy barriers to a first reaction on metals were 26% off, mostly too low, which misses (rev-vdW-DF2 was 26% off, mostly too low, and misses). The 14 free-energy barriers to a layer's decomposition on metals were 51% off, mostly too high, which misses, and is no better than guessing one value for all (rev-vdW-DF2 was 50% off, and misses). The worst was four times too high, in a perfect layer that left its fragments no free site, and 3 more layers gave no value. The 10 chances that a precursor reacts at a collision were 4.2 decades off, too high in 8, which misses, and is no better than guessing one value for all (rev-vdW-DF2 was 4.0 decades off, too high in 8, and misses). About half of those references are our estimates from the dose that saturates a face, whereas the calculation is for its best site. The 12 chances that H₂ or CH₄ reacts at a collision with a metal were 1.6 decades off, too high in 12, which passes (rev-vdW-DF2 was 1.0 decades off, too high in 10, and passes). The 43 full layers' densities were 27% off, which misses. On metals the outcome was right for 42 of 43 molecules that react on heating, and 18 of 27 that leave whole, which misses. Another 5 of its slowest cases hadn't ended. No rate was checked for a precursor of Mo, Ru or Hf, on a native oxide, or for any precursor on a layer.", "In r²SCAN+rVV10, 39 bound states moved by 0.02 eV on average (1% of the binding), and by 0.2 eV at most. The tops of 34 fastest reactions moved by 0.11 eV (11% of the barrier): four were lower by 0.1 to 0.5 eV, and three were higher, the worst by 0.8 and 1.2 eV. Once a slower reaction's top fell by 0.5 eV, which made it the fastest. Both searches share their potentials and their rules for sites, so they can miss the same path.", "Outside the rates, energies are electronic ones, extrapolated to no smearing, with no zero-point, thermal or entropy terms and no spin–orbit coupling. They hold for this slab and coverage, and the slab's size wasn't varied for this case.", "The face is one ideal slab, without steps, defects or impurities other than any that its description names, and it carries one such molecule in each cell.", "These are calculated steps on ideal slabs, and no forecast of whether or where a film grows, even where the methods agree. A rule that we built on such steps called 22 of 50 published cases of selective deposition rightly (44%), where always saying “no selectivity” gets 25."], "binding": {"value": {"quantity": "adsorption energy, which is negative where it binds. With its sign turned it's the barrier to desorption, if none lies in the way of adsorption", "eV": {"r²SCAN+rVV10": -1.33, "optB88-vdW": -1.15, "rev-vdW-DF2": -1.1, "RPBE": 0.55}, "agreement": "The slab's 3 methods with dispersion agree on the sign, and span 0.23 eV, or 17% of r²SCAN+rVV10's value. RPBE, without dispersion, has the opposite sign to r²SCAN+rVV10."}, "relaxed_poses_above_the_lowest_in_r²SCAN+rVV10_eV": "0.00 (it reacted), 0.00 (it reacted), 0.84, 0.84, 0.85, 0.90. These are the relaxations' own energies, before any search for a lower magnetic state.", "held_by": "1 bond between its N and the face's Mo", "shortest_distances_Å": {"its N to the face's Mo": 2.45}, "its_most_stretched_bond": "Si–N, by 5%", "states": {"the surface alone": {"bonded_neighbours_Å": {"Mo49": "10 Mo at 2.65 to 3.15", "Mo50": "10 Mo at 2.65 to 3.15"}, "bader_charges_e": {"Mo49": -0.07, "Mo50": -0.07}, "work_function_eV": 4.74, "d_band_centres_from_the_fermi_level_eV": {"Mo49": -0.34, "Mo50": -0.34}, "dipole_e_Å": 0.08}, "the free molecule": {"bonded_neighbours_Å": {"Si65": "N79 1.73, C66 1.87, C70 1.87, C74 1.88", "H67": "C66 1.09", "N79": "C78 1.45, C80 1.45, Si65 1.73"}, "bader_charges_e": {"Si65": 3.02, "H67": 0.0, "N79": -1.51}, "homo_lumo_gap_eV": {"r²SCAN+rVV10": 4.76}}, "the bound molecule": {"bonded_neighbours_Å": {"Mo49": "N79 2.45, 10 Mo at 2.72 to 3.20", "Mo50": "10 Mo at 2.68 to 3.17", "Si65": "N79 1.82, C70 1.86, C66 1.86, C74 1.87", "H67": "C66 1.11", "N79": "C78 1.48, C80 1.48, Si65 1.82, Mo49 2.45"}, "bader_charges_e": {"Mo49": 0.16, "Mo50": 0.02, "Si65": 2.98, "H67": -0.01, "N79": -1.44, "sum over the atoms from the gas": -0.12}, "work_function_eV": 3.31, "dipole_e_Å": 0.95}}, "vibrations": {"method": "r²SCAN+rVV10, harmonic, with imaginary wavenumbers written as negative", "moving_atoms": "C5H15NSi", "zero_point_energy_less_the_reactants_eV": -0.02, "wavenumbers_per_cm": [3109, 3096, 3093, 3091, 3086, 3058, 3047, 3018, 2985, 2970, 2961, 2931, 2845, 2801, 2772, 1509, 1493, 1468, 1456, 1453, 1448, 1434, 1427, 1410, 1408, 1401, 1383, 1276, 1270, 1228, 1224, 1141, 1113, 1073, 1020, 906, 846, 837, 811, 750, 746, 704, 683, 665, 651, 582, 450, 375, 361, 331, 330, 263, 248, 235, 218, 216, 190, 184, 154, 120, 115, 77, 72, 58, 45, 34]}, "positions_Å": "Mo49 3.62 5.13 12.71; Mo50 2.73 7.71 12.63; Si65 2.78 5.86 16.12; C66 2.75 7.61 15.51; H67 1.92 7.76 14.79; H68 2.55 8.33 16.31; H69 3.69 7.93 15.05; C70 1.12 5.03 16.09; H71 0.35 5.76 16.36; H72 1.07 4.21 16.81; H73 0.83 4.61 15.12; C74 3.39 5.88 17.89; H75 3.58 4.88 18.30; H76 2.60 6.32 18.51; H77 4.29 6.48 18.03; C78 5.34 5.33 15.46; N79 3.97 4.90 15.13; C80 3.87 3.47 15.50; H81 5.48 6.40 15.27; H82 6.07 4.75 14.86; H83 5.59 5.11 16.50; H84 2.88 3.07 15.27; H85 4.09 3.31 16.57; H86 4.63 2.88 14.95"}, "reactions": [{"sort": "scission of one of its C–H bonds", "equation": "SiMe₃(NMe₂) → C₅H₁₄NSi* + H*, by C–H scission", "reacting_bonds": {"where_the_path's_search_began": "at a C bonded to three H and one Si, over one Mo atom", "bonds_to_break": ["C66–H67"], "pairs_that_the_search_drew_together": ["H67–Mo52", "C66–Mo52"]}, "outcome": "One saddle was found on the path. The product has a lower form, which a learned potential found and DFT relaxed, and the way to it wasn't calculated. The reaction energy is that form's.", "values": [{"quantity": "barrier, from the bound molecule to the highest saddle", "eV": {"r²SCAN+rVV10": 0.41, "optB88-vdW": 0.48, "rev-vdW-DF2": 0.4, "RPBE": 0.59}, "agreement": "The slab's 3 methods with dispersion span 0.08 eV, or 20% of r²SCAN+rVV10's value."}, {"quantity": "energy of the highest saddle, from the reactants apart", "eV": {"r²SCAN+rVV10": -0.92, "optB88-vdW": -0.67, "rev-vdW-DF2": -0.7, "RPBE": 1.13}, "agreement": "The slab's 3 methods with dispersion agree on the sign, and span 0.25 eV, or 27% of r²SCAN+rVV10's value. RPBE, without dispersion, has the opposite sign to r²SCAN+rVV10."}, {"quantity": "reaction energy with all the products on the surface, from the reactants apart", "eV": {"r²SCAN+rVV10": -2.35, "optB88-vdW": -1.97, "rev-vdW-DF2": -2.03, "RPBE": -0.16}, "agreement": "The slab's 3 methods with dispersion agree on the sign, and span 0.38 eV, or 16% of r²SCAN+rVV10's value. RPBE, without dispersion, has the same sign as r²SCAN+rVV10."}], "states": [{"state": "the path's start", "is": "a minimum", "energy_eV": -1.33, "lengths_Å": {"C66–H67": 1.11, "H67–Mo52": 2.29, "C66–Mo52": 2.93}, "bonded_neighbours_Å": {"Mo52": "10 Mo at 2.67 to 3.17", "C66": "H68 1.09, H69 1.10, H67 1.11, Si65 1.86", "H67": "C66 1.11"}, "bader_charges_e": {"Mo52": 0.01, "C66": -0.82, "H67": -0.02, "sum over the atoms from the gas": -0.12}, "work_function_eV": 3.31, "dipole_e_Å": 0.95, "other_bonds_since_the_reactants": "Mo51–N79 formed"}, {"state": "the saddle", "is": "a saddle", "energy_eV": -0.92, "lengths_Å": {"C66–H67": 1.43, "H67–Mo52": 1.83, "C66–Mo52": 2.42}, "imaginary_wavenumber_per_cm": 1031, "bonded_neighbours_Å": {"Mo52": "H67 1.83, C66 2.42, 10 Mo at 2.73 to 3.19", "C66": "H69 1.10, H68 1.10, Si65 1.86, Mo52 2.42", "H67": "Mo52 1.83"}, "bader_charges_e": {"Mo52": 0.21, "C66": -1.02, "H67": -0.13, "sum over the atoms from the gas": -0.46}, "work_function_eV": 3.43, "dipole_e_Å": 0.87, "other_bonds_since_the_reactants": "Mo51–N79 formed"}, {"state": "the path's end", "is": "a minimum", "energy_eV": -1.81, "lengths_Å": {"C66–H67": 2.46, "H67–Mo52": 2.05, "C66–Mo52": 2.23}, "bonded_neighbours_Å": {"Mo52": "H67 2.05, C66 2.23, 10 Mo at 2.71 to 3.22", "C66": "H69 1.10, H68 1.10, Si65 1.82, Mo52 2.23", "H67": "Mo49 1.89, Mo53 1.94, Mo52 2.05"}, "bader_charges_e": {"Mo52": 0.4, "C66": -1.19, "H67": -0.47, "sum over the atoms from the gas": -0.99}, "work_function_eV": 3.59, "dipole_e_Å": 0.77, "other_bonds_since_the_reactants": "Mo49–H67, Mo51–N79 and Mo53–H67 formed"}, {"state": "the settled product", "bonded_neighbours_Å": {"Mo52": "H67 2.01, H69 2.04, C66 2.48, 10 Mo at 2.66 to 3.15", "C66": "H68 1.12, H69 1.15, Si65 1.88, Mo63 2.31, Mo64 2.37, Mo52 2.48", "H67": "Mo49 1.94, Mo52 2.01, Mo53 2.02"}, "bader_charges_e": {"Mo52": 0.25, "C66": -1.26, "H67": -0.5}, "work_function_eV": 3.49, "dipole_e_Å": 0.84}], "vibrations_at_its_top": {"method": "r²SCAN+rVV10, harmonic, with imaginary wavenumbers written as negative", "moving_atoms": "C5H15MoNSi", "zero_point_energy_less_the_reactants_eV": -0.15, "wavenumbers_per_cm": [3103, 3097, 3085, 3077, 3066, 3038, 3018, 3013, 2995, 2988, 2982, 2920, 2850, 2772, 1641, 1499, 1483, 1478, 1459, 1451, 1447, 1433, 1423, 1396, 1390, 1369, 1268, 1257, 1229, 1151, 1114, 1092, 1082, 1029, 1021, 907, 825, 802, 761, 731, 713, 679, 650, 635, 588, 483, 460, 360, 355, 343, 321, 313, 312, 248, 224, 217, 210, 183, 179, 164, 158, 150, 139, 125, 93, 68, 63, 50, -1035]}, "positions_Å": {"the saddle": "Mo51 5.46 0.00 12.71; Mo52 4.57 2.58 12.71; Si65 4.42 1.10 15.74; C66 4.55 2.84 15.11; H67 4.60 3.81 14.06; H68 3.67 3.33 15.57; H69 5.42 3.30 15.59; C70 2.74 0.29 15.57; H71 1.96 1.04 15.42; H72 2.50 -0.26 16.49; H73 2.64 -0.49 14.79; C74 4.75 1.21 17.59; H75 4.78 0.24 18.09; H76 3.94 1.78 18.04; H77 5.68 1.74 17.82; C78 7.03 0.44 15.46; N79 5.68 -0.02 15.05; C80 5.52 -1.39 15.60; H81 7.18 1.49 15.19; H82 7.80 -0.18 14.98; H83 7.17 0.33 16.55; H84 4.54 -1.79 15.34; H85 5.65 -1.40 16.69; H86 6.29 -2.04 15.16", "the settled product": "Mo49 3.60 5.16 12.58; Mo51 5.51 -0.06 12.77; Mo52 4.57 2.53 12.60; Mo53 6.36 5.13 12.60; Mo63 2.76 0.05 12.60; Mo64 1.76 2.58 12.64; Si65 3.67 0.32 15.61; C66 3.08 1.56 14.32; H67 4.90 4.21 13.66; H68 2.24 2.12 14.80; H69 3.95 2.27 14.53; C70 2.70 -1.24 15.95; H71 1.64 -0.99 15.94; H72 2.96 -1.61 16.95; H73 2.83 -2.05 15.23; C74 3.68 1.23 17.25; H75 4.18 0.67 18.04; H76 2.64 1.38 17.56; H77 4.15 2.22 17.19; C78 6.34 0.95 15.73; N79 5.40 -0.05 15.16; C80 5.81 -1.37 15.71; H81 6.08 1.96 15.42; H82 7.35 0.74 15.37; H83 6.34 0.90 16.83; H84 5.19 -2.17 15.30; H85 5.73 -1.38 16.80; H86 6.85 -1.56 15.43"}}, {"sort": "a reaction in which its Si–C bond parts", "equation": "SiMe₃(NMe₂) → SiC₄H₁₂N* + CH₃*", "reacting_bonds": {"where_the_path's_search_began": "as in a pose that reacted while it was relaxed", "bonds_to_break": ["Si65–C66"], "pairs_that_the_search_drew_together": ["Si65–Mo57", "C66–Mo61"]}, "outcome": "One saddle was found on the path. The product has a lower form, which a learned potential found and DFT relaxed, and the way to it wasn't calculated. The reaction energy is that form's.", "values": [{"quantity": "barrier, from the bound molecule to the highest saddle", "eV": {"r²SCAN+rVV10": 0.48, "optB88-vdW": 0.62, "rev-vdW-DF2": 0.5, "RPBE": 0.78}, "agreement": "The slab's 3 methods with dispersion span 0.14 eV, or 29% of r²SCAN+rVV10's value."}, {"quantity": "energy of the highest saddle, from the reactants apart", "eV": {"r²SCAN+rVV10": -0.85, "optB88-vdW": -0.53, "rev-vdW-DF2": -0.6, "RPBE": 1.32}, "agreement": "The slab's 3 methods with dispersion agree on the sign, and span 0.32 eV, or 38% of r²SCAN+rVV10's value. RPBE, without dispersion, has the opposite sign to r²SCAN+rVV10."}, {"quantity": "reaction energy with all the products on the surface, from the reactants apart", "eV": {"r²SCAN+rVV10": -2.36, "optB88-vdW": -1.88, "rev-vdW-DF2": -2.03, "RPBE": -0.04}, "agreement": "The slab's 3 methods with dispersion agree on the sign, and span 0.48 eV, or 20% of r²SCAN+rVV10's value. RPBE, without dispersion, has the same sign as r²SCAN+rVV10."}], "states": [{"state": "the saddle", "is": "a saddle", "energy_eV": -0.85, "lengths_Å": {"Si65–C66": 1.97, "Si65–Mo57": 2.92, "C66–Mo61": 3.38}, "imaginary_wavenumber_per_cm": 99, "bonded_neighbours_Å": {"Mo57": "H69 2.06, C66 2.48, 10 Mo at 2.61 to 3.23, Si65 2.92", "Mo61": "10 Mo at 2.62 to 3.17", "Si65": "C74 1.89, C70 1.91, C66 1.97, N79 1.90, Mo57 2.92", "C66": "H67 1.09, H68 1.10, H69 1.14, Si65 1.97, Mo57 2.48"}, "bader_charges_e": {"Mo57": 0.09, "Mo61": -0.05, "Si65": 2.61, "C66": -0.77, "sum over the atoms from the gas": -0.42}, "work_function_eV": 3.61, "dipole_e_Å": 0.76, "other_bonds_since_the_reactants": "Mo53–N79 and Mo57–H69 formed"}, {"state": "the settled product", "bonded_neighbours_Å": {"Mo57": "C66 2.39, Si65 2.63, 10 Mo at 2.71 to 3.20", "Mo61": "H69 2.09, C66 2.35, 10 Mo at 2.66 to 3.14", "Si65": "N79 1.85, C74 1.90, C70 1.92, Mo57 2.63, Mo58 2.74, Mo53 2.79", "C66": "H67 1.08, H68 1.14, H69 1.14, Mo60 2.35, Mo61 2.35, Mo57 2.39"}, "bader_charges_e": {"Mo57": 0.28, "Mo61": 0.11, "Si65": 1.81, "C66": -0.58}, "work_function_eV": 3.54, "dipole_e_Å": 0.8}]}, {"sort": "scission of its Si–NMe₂ bond", "equation": "SiMe₃(NMe₂) → SiMe₃* + NMe₂*", "reacting_bonds": {"where_the_product's_search_began": "with only the ligand brought to a Mo atom bonded to ten Mo", "bonds_to_break": ["Si65–N79"], "pairs_that_the_search_drew_together": ["N79–Mo49"]}, "outcome": "No path for this step was found, so the barrier is unknown. The search ended thus: “The search with the potential found no path.” The product is the lowest that a separate search with the potential found, relaxed by DFT.", "doubts": ["Some of these results are doubtful; see the notes after them."], "values": [{"quantity": "reaction energy with all the products on the surface, from the reactants apart", "eV": {"r²SCAN+rVV10": -2.42, "optB88-vdW": -2.08, "rev-vdW-DF2": -2.15, "RPBE": -0.32}, "agreement": "The slab's 3 methods with dispersion agree on the sign, and span 0.34 eV, or 14% of r²SCAN+rVV10's value. RPBE, without dispersion, has the same sign as r²SCAN+rVV10."}], "states": [{"state": "the surface after the step", "is": "a minimum", "energy_eV": -2.42, "lengths_Å": {"Si65–N79": 5.3, "N79–Mo49": 2.21}, "bonded_neighbours_Å": {"Mo49": "N79 2.21, 10 Mo at 2.67 to 3.19", "Si65": "C70 1.90, C66 1.92, C74 1.92, Mo52 2.63, Mo56 2.76, Mo51 2.77", "N79": "C80 1.47, C78 1.47, Mo49 2.21, Mo50 2.21"}, "bader_charges_e": {"Mo49": 0.24, "Si65": 1.81, "N79": -1.17, "sum over the atoms from the gas": -0.99}, "work_function_eV": 3.62, "dipole_e_Å": 0.75, "other_bonds_since_the_reactants": "Mo50–N79, Mo51–Si65, Mo51–C74, Mo51–H75, Mo52–Si65, Mo56–Si65, Mo56–C66 and Mo56–H67 formed"}], "notes_on_the_results": {"doubts": ["In the surface after the step the molecule comes within 2.4 Å of its periodic image, so the values are those of a crowded layer."]}}], "rates": {"about": "Rates are by transition-state theory, from each named method's energies on r²SCAN+rVV10's structures, with a value for each temperature. The spread is the range of the methods' logarithms. rev-vdW-DF2 and optB88-vdW are close kin, so their agreement shows little. Gases are ideal, with their translation, rigid rotation, symmetry number and spin. Calculated vibrations are r²SCAN+rVV10's harmonic ones, of the whole molecule and of the surface's light atoms that it engages. A small imaginary one counts as real, and any under 50 cm⁻¹ is raised to that. Estimated vibrations come from a rule of ours, which turns a gas's rigid motions into soft vibrations and is fitted to calculated ones, so their prefactors are only typical ones. On 919 calculated states, most of them outside that fit, it misses the free energy's thermal part by 12% on average (about 13-fold in a rate at 280 °C), and by far more with bulky ligands, so it's shifted to match a like calculated state where there is one. Every site is taken to cover 0.2 nm², to match the calculated one, to ignore its neighbours and to trap each molecule that strikes it while it's empty. Desorption follows from that by detailed balance. “At once” marks a constant over kT/h, about 10¹³ s⁻¹, where this theory fails and no spread is given. A reaction's rate is how fast an unreacted site is converted for good, if that were its only reaction. A product can fall back until its by-product leaves, or until a further step uses it up, which is assumed to take a second. Only the time that a site spends unreacted is counted, so a rate can exceed that step's. An H atom that splits off an arriving molecule on a metal is assumed not to return. The rate includes the wait for a molecule, so it can't exceed the collisions, and methods that all reach that limit may still differ on the barrier. Tunnelling, other conformers and a weakly bound molecule's free gliding are left out, so the spread isn't the whole error. These are single steps on an ideal face, and not rates of growth.", "celsius": [150, 250, 350, 450], "gas_pressure_Pa": 10, "log10_collisions_with_a_site_per_second": [4.4, 4.3, 4.3, 4.3], "the_whole_molecule": {"vibrations": "calculated", "entropy_of_adsorption_J_per_mol_K_at_250_C_and_1_bar": -201, "desorption": {"log10_prefactor_per_second_at_250_C": 18.6, "arrhenius_activation_energy_eV_at_250_C": {"r²SCAN+rVV10": 1.3, "rev-vdW-DF2": 1.06, "optB88-vdW": 1.11}, "log10_rate_constant_per_second": {"r²SCAN+rVV10": [3.2, 6.1, 8.1, 9.5], "rev-vdW-DF2": [5.9, 8.4, 10.0, 11.1], "optB88-vdW": [5.3, 7.9, 9.6, 10.8], "spread": [2.7, 2.3, 1.9, 1.6]}}, "log10_share_of_sites_taken_if_it_did_not_react": {"r²SCAN+rVV10": [0.0, -1.8, -3.8, -5.3], "rev-vdW-DF2": [-1.5, -4.0, -5.7, -6.9], "optB88-vdW": [-1.0, -3.6, -5.3, -6.6], "spread": [1.5, 2.2, 1.9, 1.6]}}, "reactions": [{"equation": "SiMe₃(NMe₂) → C₅H₁₄NSi* + H*, by C–H scission", "note": "By r²SCAN+rVV10 at 350 °C its H could return within a second, so its rate holds only if that H is carried off.", "vibrations": "calculated", "over_its_transition_state_from_the_bound_molecule": {"log10_prefactor_per_second_at_250_C": 12.0, "arrhenius_activation_energy_eV_at_250_C": {"r²SCAN+rVV10": 0.3, "rev-vdW-DF2": 0.29, "optB88-vdW": 0.36}, "log10_rate_constant_per_second": {"r²SCAN+rVV10": [8.4, 9.1, 9.5, 9.9], "rev-vdW-DF2": [8.6, 9.2, 9.7, 10.0], "optB88-vdW": [7.6, 8.5, 9.0, 9.4], "spread": [1.0, 0.7, 0.7, 0.6]}}, "log10_reverse_rate_constant_per_second": {"r²SCAN+rVV10": [-3.5, -0.2, 2.0, 3.7], "rev-vdW-DF2": [-2.3, 0.8, 2.9, 4.4], "optB88-vdW": [-1.9, 1.1, 3.1, 4.6], "spread": [1.6, 1.3, 1.1, 0.9]}, "log10_chance_that_a_colliding_molecule_reacts_before_it_leaves": {"r²SCAN+rVV10": [0.0, 0.0, 0.0, -0.2], "rev-vdW-DF2": [0.0, -0.1, -0.5, -1.2], "optB88-vdW": [0.0, -0.1, -0.7, -1.4], "spread": [0.0, 0.1, 0.7, 1.2]}, "log10_rate_per_site_per_second_if_it_were_the_only_reaction": {"r²SCAN+rVV10": [4.4, 4.3, 4.3, 4.1], "rev-vdW-DF2": [4.4, 4.3, 3.8, 3.1], "optB88-vdW": [4.4, 4.2, 3.6, 2.9], "spread": [0.0, 0.1, 0.7, 1.2]}}, {"equation": "SiMe₃(NMe₂) → SiC₄H₁₂N* + CH₃*", "note": "By r²SCAN+rVV10 at 450 °C its product mostly falls back, so its rate rests on the assumed further step, and would be higher if that is quicker, as when its parts move apart on the metal or one of them desorbs.", "vibrations": "calculated and estimated", "over_its_transition_state_from_the_bound_molecule": {"log10_prefactor_per_second_at_250_C": 11.0, "log10_rate_constant_per_second": {"r²SCAN+rVV10": [5.7, 6.7, 7.4, 7.9], "rev-vdW-DF2": [5.6, 6.6, 7.3, 7.8], "optB88-vdW": [4.1, 5.4, 6.3, 7.0], "spread": [1.6, 1.3, 1.1, 0.9]}}, "log10_rate_per_site_per_second_if_it_were_the_only_reaction": {"r²SCAN+rVV10": [4.4, 4.2, 3.2, 0.7], "rev-vdW-DF2": [3.9, 2.6, 0.7, -1.6], "optB88-vdW": [3.1, 1.8, -0.5, -2.6], "spread": [1.3, 2.4, 3.7, 3.3]}}, {"equation": "SiMe₃(NMe₂) → SiMe₃* + NMe₂*", "note": "No path was found, so it has no rate."}]}, "run_times": ["placing of the adsorbate's starts, by geometry alone: 3 s on 4 vCPUs (AMD EPYC).", "relaxations with a learned potential, and not DFT, 2 runs (86 atoms): 1 to 41 s each on one shared H100.", "anneals by molecular dynamics, and relaxations with a learned potential, and not DFT, 4 runs (86 atoms): 17 to 60 s each on one shared H100.", "search for poses with the learned potential PET-MAD-S 1.6.0 and D3 (86 atoms): 798 s on 16 vCPUs (AMD EPYC).", "r²SCAN+rVV10 relaxation, with the learned potential PET-MAD choosing the steps, 11 runs (64 to 86 atoms): 118 to 527 s each on 16 vCPUs (AMD EPYC).", "r²SCAN+rVV10 single point, with a search for lower electronic states, 13 runs (64 to 86 atoms): 582 to 953 s each on 16 vCPUs (AMD EPYC, Intel Xeon).", "r²SCAN+rVV10 relaxation of a molecule in the DFT code, with the learned potential PET-MAD choosing the steps (22 atoms): 38 s on 8 vCPUs (AMD EPYC).", "r²SCAN+rVV10 single point of a molecule in the DFT code, with a search for lower electronic states (22 atoms): 36 s on 8 vCPUs (AMD EPYC).", "search for the step's paths with the learned potential PET-MAD and D3(BJ), 2 runs (86 atoms): 1,916 to 5,446 s each on 16 vCPUs (AMD EPYC).", "r²SCAN+rVV10 search for saddles and their ends in the DFT code, with the learned potential PET-MAD choosing the steps, 2 runs (86 atoms): 4,142 to 7,222 s each on 16 vCPUs (AMD EPYC).", "rev-vdW-DF2 single point, with a search for lower electronic states, 5 runs (64 to 86 atoms): 284 to 464 s each on 16 vCPUs (AMD EPYC).", "optB88-vdW single point, with a search for lower electronic states, 5 runs (64 to 86 atoms): 237 to 479 s each on 16 vCPUs (AMD EPYC).", "RPBE single point, with a search for lower electronic states, 5 runs (64 to 86 atoms): 231 to 404 s each on 16 vCPUs (AMD EPYC).", "rev-vdW-DF2 single point of a molecule in the DFT code, with a search for lower electronic states (22 atoms): 27 s on 8 vCPUs (AMD EPYC).", "optB88-vdW single point of a molecule in the DFT code, with a search for lower electronic states (22 atoms): 24 s on 8 vCPUs (AMD EPYC).", "RPBE single point of a molecule in the DFT code, with a search for lower electronic states (22 atoms): 15 s on 8 vCPUs (AMD EPYC).", "rev-vdW-DF2 single points on 3 structures in the DFT code, with a search for lower electronic states, 2 runs (86 atoms): 1,044 to 1,208 s each on 16 vCPUs (AMD EPYC).", "optB88-vdW single points on 3 structures in the DFT code, with a search for lower electronic states, 2 runs (86 atoms): 1,003 to 1,158 s each on 16 vCPUs (AMD EPYC).", "RPBE single points on 3 structures in the DFT code, with a search for lower electronic states, 2 runs (86 atoms): 1,120 to 1,177 s each on 16 vCPUs (AMD EPYC).", "search for the lowest product with the learned potential PET-MAD and D3(BJ) (86 atoms): 294 s on 16 vCPUs (AMD EPYC).", "r²SCAN+rVV10 search near a path's top in the DFT code, with the learned potential PET-MAD choosing the steps (86 atoms): 1,476 s on 16 vCPUs (AMD EPYC).", "r²SCAN+rVV10 force constants by finite differences in the DFT code, 9 runs (64 to 86 atoms): 349 to 5,458 s each on 16 vCPUs (AMD EPYC).", "r²SCAN+rVV10 force constants by finite differences in the DFT code (22 atoms): 1,002 s on 8 vCPUs (AMD EPYC)."]}